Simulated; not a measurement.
{"formula": "GdAl", "space_group": "Cmcm", "property": "electric field gradients and quadrupole couplings", "method": {"name": "r²SCAN", "program": "dft", "known_error": "In our tests on 74 crystals, none a known magnet or with a U, 83 quadrupole couplings lay typically 10% from the measured ones, but small ones can be far off, and in four salts with nearly degenerate d orbitals Fe's Mössbauer splittings were mostly 1.6 to 3 times too large."}, "notes": ["The gradients are for atoms at rest. Vzz is the tensor's principal value of largest size. A coupling is the size of eQVzz/h, for the isotope's tabulated quadrupole moment Q (Stone, IAEA, INDC(NDS)-0833, 2021). A site's number counts its element's sites in the structure's order.", "Spin–orbit coupling is left out, which can move the gradients at and beside Gd. In our tests it moved some heavy elements' by next to nothing, and Bi's in Bi₂Se₃ by over half.", "The gradient at Gd is less sure than the known error says: in our tests on three metals, Gd's was 0.4 to 1.6 times the measured one.", "The gradients are those of the magnetic state, whose order, uneven filling of the orbitals or slight distortion can give a site a gradient or an asymmetry that the structure's symmetry forbids. Where it makes a site's atoms differ, the largest is given. An NQR line leaves out the hyperfine field of that order, which would split it.", "The remaining notes are on the crystal's structure and ground state.", "r²SCAN can choose the wrong magnetic order in a metal."], "caution": "Some of these results are doubtful; see the notes after them.", "structure": {"cell": {"a": 9.095, "b": 7.504, "c": 5.607}, "sites": [["Gd", "8g", 0.1833, 0.3473, 0.25], ["Al", "4a", 0, 0, 0], ["Al", "4c", 0, 0.6945, 0.25]], "relaxed_in": "r²SCAN", "starting_structure": "a calculated one from the Materials Project"}, "values": {"sites": {"Gd": {"Vzz_1e21_V_per_m2": -8.99, "asymmetry": 0.92, "isotope": "155Gd", "quadrupole_coupling_size_MHz": 276, "highest_NQR_line_MHz": 156}, "Al1": {"Vzz_1e21_V_per_m2": 0.99, "asymmetry": 0.37, "Vzz_axis": "at 71° to its shortest bond (to Al)", "isotope": "27Al", "quadrupole_coupling_size_MHz": 3.52, "highest_NQR_line_MHz": 1.03}, "Al2": {"Vzz_1e21_V_per_m2": -1.92, "asymmetry": 0.29, "Vzz_axis": "along a", "isotope": "27Al", "quadrupole_coupling_size_MHz": 6.79, "highest_NQR_line_MHz": 2.0}}}, "ground_state": {"method": "r²SCAN", "program": "dft", "energy_above_hull_meV_per_atom": 30, "magnetic_order": "antiferromagnetic"}, "notes_on_the_results": {"notes": ["By Löwdin's projections, Al1's p orbital along the axis of Vzz holds 0.72 electrons, and the two across it 0.82 each on average; Al2's p orbital along the axis of Vzz holds 0.89 electrons, and the two across it 0.75 each on average. These counts move charge from anions to cations, so they compare only between sites with like neighbours, and to about 0.03 electron. In our tests an imbalance of under 0.2 electron followed the gradient poorly.", "At Gd, a coarser mesh of k-points may change the gradient by up to a quarter, or by 0.04 × 10²¹ V/m² where it is small.", "Where the asymmetry is near 1, Vzz's sign and axis say little.", "The remaining notes are on the crystal's structure and ground state.", "Another structure of this formula, in space group Cmcm too but with its atoms arranged differently, lies 8 meV per atom below the crystal."]}, "run_times": {"this_property": ["r²SCAN single point with electric field gradients, 2 runs (16 atoms, spin-polarised): 35 s (240 k-points) and 51 s (480 k-points) on 16 vCPUs (AMD EPYC).", "r²SCAN single point (16 atoms, 240 k-points, spin-polarised): 47 s on 16 vCPUs (AMD EPYC).", "Together these used 35 vCPU-minutes."]}}